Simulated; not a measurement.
{"series": "Permittivity and gap: anatase TiO₂ with n times 1 Ga for Ti and 1 interstitial H, in the lowest arrangement found, stress-free", "what_changes": "the share", "about": "These values are gathered from the members' own records, and the series may have further members that aren't given here. A pair of members is compared in the methods that have both. The methods disagree on it if two put it in opposite orders, each by more than any stated margin, and it's otherwise too close to tell if one is within that margin. Signs are counted likewise. A percentage is null where the mean size is within the margin. Agreement between methods doesn't show that they're right.", "quantities": [{"quantity": "1000 over the mean static permittivity", "methods_and_checks": [{"for": ["n = 0"], "about": "DFT in VASP at 0 K, in small ordered cells, from structures that the learned potential PET-MAD proposed. Each functional has its own relaxations. A ferroelectric cell's permittivity is that of one frozen domain. So a dopant or strain that makes it more polar can lower it here, and yet raise it at room temperature, by bringing the Curie point nearer. No such permittivity has a check against measurements. Of the checks against measurements that bear on such cells, r²SCAN+rVV10 passed 1 and missed 2, as the members' records say."}, {"for": ["n = 1 in 16 formula units, Ti₁₅GaHO₃₂", "n = 1 in 8 formula units, Ti₇GaHO₁₆", "n = 2 in 8 formula units, Ti₆Ga₂H₂O₁₆"], "about": "DFT in VASP at 0 K, in small ordered cells, from structures that the learned potential PET-MAD proposed. Each functional has its own relaxations. A ferroelectric cell's permittivity is that of one frozen domain. So a dopant or strain that makes it more polar can lower it here, and yet raise it at room temperature, by bringing the Curie point nearer. No such permittivity has a check against measurements. Of the checks against measurements that bear on such cells, r²SCAN+rVV10 passed 1 and missed 3, as the members' records say. It missed the check of changes with doping and alloying. A doped cell is one arrangement in one shape of cell, either of which can decide the sign of a change."}], "members": [{"member": "n = 0", "r²SCAN+rVV10": 21.0, "PBEsol": 19.3, "LDA": 22.4}, {"member": "n = 1 in 16 formula units, Ti₁₅GaHO₃₂", "note": "By formal charges, its ions' shifts give a polarisation in µC/cm² of 2.4 in r²SCAN+rVV10, 2.3 in PBEsol and 2.1 in the LDA.", "r²SCAN+rVV10": 22.5, "PBEsol": 20.6, "LDA": 24.5}, {"member": "n = 1 in 8 formula units, Ti₇GaHO₁₆", "note": "By formal charges, its ions' shifts give a polarisation in µC/cm² of 4.6 in r²SCAN+rVV10, 4.5 in PBEsol and 4.2 in the LDA.", "r²SCAN+rVV10": 23.7, "PBEsol": 22.2, "LDA": 27.1}, {"member": "n = 2 in 8 formula units, Ti₆Ga₂H₂O₁₆", "note": "As the cell repeats, its added Ga atoms form endless sheets of sites under 4 Å apart. By formal charges, its ions' shifts give a polarisation in µC/cm² of 1.4 in r²SCAN+rVV10, 2.4 in PBEsol and 3.2 in the LDA.", "r²SCAN+rVV10": 27.9, "PBEsol": 27.3, "LDA": 32.2}], "agreement": {"margin": 0.4, "all methods": {"on_each_member's_sign": {"agree": 4, "disagree": 0}, "on_each_pair's_order": {"agree": 6, "disagree": 0}}, "PBEsol against r²SCAN+rVV10": {"on_each_member's_sign": {"agree": 4, "disagree": 0}, "on_each_pair's_order": {"agree": 6, "disagree": 0}, "mean_difference": -1.42, "mean_absolute_difference_as_percent_of_the_mean_size": 6.0, "mean_absolute_difference_in_changes_between_members_as_percent_of_their_mean_size": 18.7}, "LDA against r²SCAN+rVV10": {"on_each_member's_sign": {"agree": 4, "disagree": 0}, "on_each_pair's_order": {"agree": 6, "disagree": 0}, "mean_difference": 2.78, "mean_absolute_difference_as_percent_of_the_mean_size": 11.7, "mean_absolute_difference_in_changes_between_members_as_percent_of_their_mean_size": 46.1}}}, {"quantity": "the permittivity between fields of ±1 MV/cm along the most polarisable axis", "methods_and_checks": [{"for": ["n = 0"], "about": "DFT in VASP at 0 K, in small ordered cells, from structures that the learned potential PET-MAD proposed. Each functional has its own relaxations. Of the checks against measurements that bear on such cells, r²SCAN+rVV10 passed none and missed 1, as the members' records say."}, {"for": ["n = 1 in 16 formula units, Ti₁₅GaHO₃₂", "n = 1 in 8 formula units, Ti₇GaHO₁₆", "n = 2 in 8 formula units, Ti₆Ga₂H₂O₁₆"], "about": "DFT in VASP at 0 K, in small ordered cells, from structures that the learned potential PET-MAD proposed. Each functional has its own relaxations. Of the checks against measurements that bear on such cells, r²SCAN+rVV10 passed none and missed 1, as the members' records say. A doped cell is one arrangement in one shape of cell, either of which can decide the sign of a change."}], "members": [{"member": "n = 0", "r²SCAN+rVV10": 57.3, "PBEsol": 62.6, "LDA": 53.1}, {"member": "n = 1 in 16 formula units, Ti₁₅GaHO₃₂", "r²SCAN+rVV10": 53.9, "PBEsol": 58.7, "LDA": 48.6}, {"member": "n = 1 in 8 formula units, Ti₇GaHO₁₆", "r²SCAN+rVV10": 52.8, "PBEsol": 56.7, "LDA": 44.7}, {"member": "n = 2 in 8 formula units, Ti₆Ga₂H₂O₁₆", "note": "As the cell repeats, its added Ga atoms form endless sheets of sites under 4 Å apart.", "r²SCAN+rVV10": 44.2, "PBEsol": 44.8, "LDA": 37.6}], "agreement": {"margin": 1.6, "all methods": {"on_each_member's_sign": {"agree": 4, "disagree": 0}, "on_each_pair's_order": {"agree": 5, "disagree": 0, "too_close_to_tell": 1}}, "PBEsol against r²SCAN+rVV10": {"on_each_member's_sign": {"agree": 4, "disagree": 0}, "on_each_pair's_order": {"agree": 5, "disagree": 0, "too_close_to_tell": 1}, "mean_difference": 3.65, "mean_absolute_difference_as_percent_of_the_mean_size": 7.0, "mean_absolute_difference_in_changes_between_members_as_percent_of_their_mean_size": 37.1}, "LDA against r²SCAN+rVV10": {"on_each_member's_sign": {"agree": 4, "disagree": 0}, "on_each_pair's_order": {"agree": 5, "disagree": 0, "too_close_to_tell": 1}, "mean_difference": -6.05, "mean_absolute_difference_as_percent_of_the_mean_size": 11.6, "mean_absolute_difference_in_changes_between_members_as_percent_of_their_mean_size": 32.2}}}, {"quantity": "the gap, in eV", "methods_and_checks": [{"for": ["n = 0"], "about": "DFT in VASP at 0 K, in small ordered cells, from structures that the learned potential PET-MAD proposed. Each functional has its own relaxations, but for the hybrids and any G₀W₀, which are on the r²SCAN+rVV10 structures. Of the checks against measurements that bear on such cells, HSE06 passed 1 and missed none, as the members' records say."}, {"for": ["n = 1 in 16 formula units, Ti₁₅GaHO₃₂", "n = 1 in 8 formula units, Ti₇GaHO₁₆", "n = 2 in 8 formula units, Ti₆Ga₂H₂O₁₆"], "about": "DFT in VASP at 0 K, in small ordered cells, from structures that the learned potential PET-MAD proposed. Each functional has its own relaxations, but for the hybrids and any G₀W₀, which are on the r²SCAN+rVV10 structures. Of the checks against measurements that bear on such cells, HSE06 passed 1 and missed none, as the members' records say. A doped cell is one arrangement in one shape of cell, either of which can decide the sign of a change."}], "members": [{"member": "n = 0", "r²SCAN+rVV10": 2.55, "PBEsol": 2.14, "LDA": 2.11, "HSE06": 3.69, "dielectric-dependent hybrid": 3.5, "G₀W₀": 3.91}, {"member": "n = 1 in 16 formula units, Ti₁₅GaHO₃₂", "r²SCAN+rVV10": 2.55, "PBEsol": 2.15, "LDA": 2.14, "HSE06": 3.7, "dielectric-dependent hybrid": 3.56}, {"member": "n = 1 in 8 formula units, Ti₇GaHO₁₆", "r²SCAN+rVV10": 2.5, "PBEsol": 2.12, "LDA": 2.11, "HSE06": 3.66, "dielectric-dependent hybrid": 3.57}, {"member": "n = 2 in 8 formula units, Ti₆Ga₂H₂O₁₆", "note": "As the cell repeats, its added Ga atoms form endless sheets of sites under 4 Å apart.", "r²SCAN+rVV10": 2.53, "PBEsol": 2.15, "LDA": 2.15, "HSE06": 3.69, "dielectric-dependent hybrid": 3.68}], "agreement": {"margin": 0.02, "all methods": {"on_each_member's_sign": {"agree": 4, "disagree": 0}, "on_each_pair's_order": {"agree": 1, "disagree": 1, "too_close_to_tell": 4}}, "PBEsol against r²SCAN+rVV10": {"on_each_member's_sign": {"agree": 4, "disagree": 0}, "on_each_pair's_order": {"agree": 2, "disagree": 0, "too_close_to_tell": 4}, "mean_difference": -0.392, "mean_absolute_difference_as_percent_of_the_mean_size": 15.5, "mean_absolute_difference_in_changes_between_members_as_percent_of_their_mean_size": 64.7}, "LDA against r²SCAN+rVV10": {"on_each_member's_sign": {"agree": 4, "disagree": 0}, "on_each_pair's_order": {"agree": 2, "disagree": 0, "too_close_to_tell": 4}, "mean_difference": -0.405, "mean_absolute_difference_as_percent_of_the_mean_size": 16.0, "mean_absolute_difference_in_changes_between_members_as_percent_of_their_mean_size": 117.6}, "HSE06 against r²SCAN+rVV10": {"on_each_member's_sign": {"agree": 4, "disagree": 0}, "on_each_pair's_order": {"agree": 3, "disagree": 0, "too_close_to_tell": 3}, "mean_difference": 1.15, "mean_absolute_difference_as_percent_of_the_mean_size": 45.5, "mean_absolute_difference_in_changes_between_members_as_percent_of_their_mean_size": 41.2}, "dielectric-dependent hybrid against r²SCAN+rVV10": {"on_each_member's_sign": {"agree": 4, "disagree": 0}, "on_each_pair's_order": {"agree": 1, "disagree": 1, "too_close_to_tell": 4}, "mean_difference": 1.05, "mean_absolute_difference_as_percent_of_the_mean_size": 41.3, "mean_absolute_difference_in_changes_between_members_as_percent_of_their_mean_size": 388.2}}}]}